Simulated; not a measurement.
{"formula": "SrCa2IrO5", "space_group": "Immm", "property": "refractive index and optical absorption", "method": {"name": "r²SCAN by independent particles, moved to HSE06's gap, without excitons, local fields, phonons or spin–orbit coupling", "program": "dft", "known_error": "We have no test on magnets, and in our tests on 54 other crystals with direct gaps over 1.2 eV, it missed the refractive index measured below the gap by 3% on average."}, "notes": ["Spin–orbit coupling, which is left out, may change the gap and this spectrum.", "The onsets share the error of HSE06's gap. We have no test on such magnets, and in our tests on 44 magnetic insulators of 3d metals HSE06 missed the measured gap by 0.7 eV on average.", "The remaining notes are on the crystal's structure and ground state.", "r²SCAN can choose the wrong magnetic order, or give one to a crystal that really has none."], "caution": "Some of these results are doubtful; see the notes after them.", "values": {"refractive_index_at_long_wavelengths": 3.43, "electronic_permittivity": 15.1, "refractive_index_at_589_nm": 1.42, "refractive_index_at_589_nm_by_polarisation": {"along a": 0.04, "along b": 2.1, "along c": 2.13}, "birefringence_at_long_wavelengths": 3.911, "birefringence_at_589_nm": 2.093, "abbe_number": null, "onset_of_direct_absorption_at_1_per_μm_eV": 1.05, "onset_above_band_gap_eV": 0.11, "onset_of_direct_absorption_at_10_per_μm_eV": 1.09, "direct_absorption_at_589_nm_per_μm": null, "efficiency_of_an_ideal_solar_cell_0.5_μm_thick_by_direct_absorption_percent": 25.1}, "structure": {"cell": {"a": 3.746, "b": 5.716, "c": 11.318}, "sites": [["Sr", "2a", 0, 0, 0], ["Ca", "4j", 0.5, 0, 0.2855], ["Ir", "2c", 0.5, 0.5, 0], ["O", "2d", 0.5, 0, 0.5], ["O", "8l", 0, 0.2425, 0.3669]], "relaxed_in": "r²SCAN", "starting_structure": "a calculated one from the Alexandria database"}, "ground_state": {"method": "r²SCAN", "program": "dft", "energy_above_hull_meV_per_atom": 52, "magnetic_order": "antiferromagnetic"}, "notes_on_the_results": {"notes": ["Every transition is moved up by 0.71 eV, which makes the least direct gap 0.95 eV, as in HSE06. That is also its band gap.", "The transition across r²SCAN's least direct gap is forbidden or nearly so: its Kane energy 2|p|²/m is under 0.01 eV. The first transition at that point whose mean Kane energy is 1 eV or more lies 0.18 eV higher.", "Some polarisation reaches 1 per μm at 1.04 eV, and at 1.21 eV all of them do, a spread of 0.17 eV. By axis, it is first reached at 1.04 eV along a, 1.20 eV along b and 1.21 eV along c.", "Up to 8 eV, the mean ε₂, smoothed by 0.1 eV, has peaks of 60 at 1.2 eV, 1.9 at 4.5 eV and 5.2 at 6.7 eV.", "Light of 589 nm lies above the direct gap, so the index there is the real part of a complex one, which we haven't tested and which can change fast with the wavelength. The mean index rises by 0.0119 from 656 to 486 nm, for an Abbe number of 35.5, which doesn't count, since the crystal absorbs at or near those wavelengths.", "The mean indices, the absorption, its onsets and the efficiency are from n and k averaged over the three principal polarisations, whose permittivities are the eigenvalues of the complex tensor. The electronic permittivity is the mean of those eigenvalues in the static limit, and so needn't be the mean index squared. At 589 nm the three polarisations have indices of 0.04, 2.10 and 2.13, and coefficients 4πk/λ of 77, 0.11 and 0.10 per μm. Where the polarisations differ much, a real film or powder can be far from their mean, depending on its grains' size and orientation. For the first polarisation, ε₁ is negative, and a flat face would reflect 99% of the light, so the coefficient says how fast light dies away inside the crystal, and not how much of a beam is absorbed. No mean absorption is given at that wavelength, since at least one polarisation both absorbs and has a negative ε₁, with a reflectance of over 90%, so its coefficient is no fair measure of its absorption. Strong transitions at lower photon energies push at least one polarisation's ε₁ near or below zero there. Local fields and those transitions' lifetimes would move and weaken that resonance, so the values at this wavelength are only rough.", "Sunlight (AM1.5G) offers 51.2 mA/cm² above the band gap of 0.95 eV, of which a film 500 nm thick on a mirror, with no reflection at its front, absorbs 41.8. With only the radiative loss of a perfect absorber with that gap, a film's efficiency would be 25.1%. That is as uncertain as the absorption near the edge.", "At photon energies where a polarisation has a negative ε₁ and an ε₂ under 0.05, it reflects light and hardly absorbs it, so its k counts as zero in the absorption, the onsets and the efficiency. That holds for a uniform film, and for these smeared lines, which have no far tails. Lines with tails could absorb much of that light, and so could a film of very fine grains, unless all three ε₁ are negative. Counting that k would raise the efficiency from 25.1 to 27.8%. Part of the solar current comes from photon energies at which a polarisation has a negative ε₁, and a flat face would reflect over 90% of its light. Leaving those k out would lower the efficiency from 25.1 to 16.0%.", "The shift exceeds the gap that it corrects, so the strength of the absorption near the edge is uncertain. Where that absorption is strong, the index is uncertain too, even at long wavelengths. In a magnet one shift for all transitions is crude, and those within an ion's own shell, which colour many such crystals, are missing. Its magnetic order, with its orbitals, has less symmetry than the given structure, and so adds to any difference between polarisations. Domains, or warmth, would average that part out. If p, d or f levels of Ir form a band edge, spin–orbit coupling mixes them, which can brighten a weak or forbidden transition, though not one that parity forbids, and can shrink the spread between polarisations.", "HSE06 can hold up moments and open a false gap in a compound of a 4d or 5d metal that is really a metal, as many ruthenates and molybdates are.", "The remaining notes are on the crystal's structure and ground state.", "In r²SCAN, a gap as narrow as this crystal's is often half the real one, or less."]}, "run_times": {"this_property": ["HSE06 single point with band energies, 3 runs (36 atoms, 24 k-points, spin-polarised): from 65 s (bands at 8 k-points) to 77 s (bands at 9 k-points) on 32 vCPUs (AMD EPYC), summing to 3.6 min.", "PBEsol+U single point (36 atoms, 9 k-points, spin-polarised): 14 s on 4 vCPUs (AMD EPYC).", "HSE06 single point (36 atoms, 24 k-points, spin-polarised): 43 s on 32 vCPUs (AMD EPYC).", "r²SCAN single point with independent-particle optics (36 atoms, 108 k-points, 339 bands, k·p interpolation between the k-points, spin-polarised): 3.3 min on 16 vCPUs (AMD EPYC).", "r²SCAN single point with independent-particle optics (36 atoms, 108 k-points, 1 k-point for the optics, 122 empty bands, spin-polarised): 65 s on 16 vCPUs (AMD EPYC).", "Together these used 3.5 vCPU-hours."]}}